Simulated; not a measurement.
{"formula": "Sc5AsSe4", "space_group": "Immm", "property": "band gap", "method": {"name": "HSE06, without phonons or spin–orbit coupling", "program": "dft", "known_error": "In our tests HSE06 closed several narrow gaps, of up to 0.3 eV, and an optical one of 0.75 eV. A zero can also be false where the real crystal has a lower symmetry."}, "notes": ["The calculation keeps the crystal's symmetry, so it could miss a gap that needs orbitals or charges to order, or atoms to pair."], "structure": {"cell": {"a": 3.865, "b": 5.454, "c": 19.349}, "sites": [["Sc", "2a", 0, 0, 0], ["Sc", "4i", 0, 0, 0.2013], ["Sc", "4i", 0, 0, 0.4045], ["As", "2d", 0.5, 0, 0.5], ["Se", "4j", 0.5, 0, 0.1011], ["Se", "4j", 0.5, 0, 0.3011]], "relaxed_in": "r²SCAN", "starting_structure": "a calculated one from the Alexandria database"}, "values": {"band_gap_eV": 0.0}, "ground_state": {"method": "r²SCAN", "program": "dft", "energy_above_hull_meV_per_atom": 20, "band_gap_eV": 0.0, "magnetic_order": "none"}, "run_times": {"this_property": ["HSE06 single point with band energies (10 atoms, 100 k-points, bands at 9 k-points): 3.8 min on 16 vCPUs (AMD EPYC)."]}}